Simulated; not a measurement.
{"formula": "KAg2CuSe2", "space_group": "C2/m", "property": "spin–orbit splittings at the band edges", "method": {"name": "r²SCAN with spin–orbit coupling", "program": "dft", "known_error": "In our tests on 11 semiconductors with no atom heavier than tellurium, r²SCAN's split-off energies were typically 5% under the measured ones (in Carrier and Wei, arXiv:cond-mat/0403409), while its gaps are usually too narrow, and its spin splittings have had only one test against measurement (Sakano et al., arXiv:1205.3005)."}, "notes": ["The bands, and so the gap, were made self-consistent with spin–orbit coupling, with no atom moved.", "The crystal has an inversion, which with time reversal keeps every level twofold, so no band's spins are split.", "Coordinates of k are in the reciprocal axes of the conventional cell.", "The remaining notes are on the crystal's structure and ground state.", "r²SCAN puts Cu's and Ag's filled d levels too high, so such a compound's gap is typically 0.6 to 1.1 eV too narrow, and can close."], "values": {"r²SCAN_gap_without_the_coupling_eV": 0.08, "r²SCAN_gap_with_the_coupling_eV": 0.08, "valence_top_at": "zone-boundary point k = (1, 0, −0.5)", "conduction_bottom_at": "Γ", "valence_spin_splitting_meV": 0, "valence_spin_splitting_coefficient_α_eV_Å": 0, "conduction_spin_splitting_meV": 0, "conduction_spin_splitting_coefficient_α_eV_Å": 0}, "structure": {"cell": {"a": 16.014, "b": 4.215, "c": 8.691, "beta": 111.72}, "sites": [["K", "4i", 0.1287, 0, 0.05], ["Ag", "4i", 0.0648, 0, 0.4255], ["Ag", "4i", 0.3136, 0, 0.571], ["Cu", "4i", 0.3856, 0, 0.3285], ["Se", "4i", 0.2011, 0, 0.7236], ["Se", "4i", 0.4924, 0, 0.7711]], "relaxed_in": "r²SCAN", "starting_structure": "a calculated one, made by putting other elements into a structure from the Materials Project or the Crystallography Open Database and relaxing it with the learned potential PET-OMat"}, "ground_state": {"method": "r²SCAN", "program": "dft", "energy_above_hull_meV_per_atom": 27, "magnetic_order": "none"}, "notes_on_the_results": {"notes": ["Without the coupling, neither edge is a threefold level that lies clear of the other bands, so no split-off energy is given."]}, "run_times": {"this_property": ["r²SCAN+SOC single point with band energies (12 atoms, 108 k-points, with a search for the band edges over many further k-points): 66 s on 16 vCPUs (Intel Xeon)."]}}